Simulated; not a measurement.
{"formula": "NaYSiS4", "space_group": "P2_1", "property": "refractive index and optical absorption", "method": {"name": "r²SCAN by independent particles, moved to HSE06's gap, without excitons, local fields, phonons or spin–orbit coupling", "program": "dft", "known_error": "In our tests on 54 crystals with direct gaps over 1.2 eV, it missed the refractive index measured below the gap by 3% on average, while Abbe numbers were about a quarter too high, and absorption near the edge was often only half the measured."}, "notes": ["The onsets share the error of HSE06's gap. In our tests on 150 semiconductors to which it gave 1 to 4 eV, HSE06 missed the measured gap by 0.3 eV on average, and was up to about 1 eV too narrow in ionic ones.", "Coordinates of k are in the reciprocal axes of the conventional cell.", "The remaining notes are on the crystal's structure and ground state.", "The gap in r²SCAN is typically 20 to 30% too narrow, by our tests."], "structure": {"cell": {"a": 6.387, "b": 6.608, "c": 7.822, "beta": 106.34}, "sites": [["Na", "2a", 0.2365, 0, 0.4375], ["Y", "2a", 0.2742, 0.9744, 0.9472], ["Si", "2a", 0.268, 0.4375, 0.1875], ["S", "2a", 0.0642, 0.4219, 0.3548], ["S", "2a", 0.0794, 0.3846, 0.9203], ["S", "2a", 0.466, 0.7023, 0.2225], ["S", "2a", 0.4882, 0.7085, 0.7579]], "relaxed_in": "r²SCAN", "starting_structure": "a guess, made by putting other elements into another crystal's structure, and relaxing or resizing it with learned potentials"}, "values": {"refractive_index_at_long_wavelengths": 2.19, "electronic_permittivity": 4.78, "refractive_index_at_589_nm": 2.27, "refractive_index_at_589_nm_by_polarisation": {"perpendicular to the ab plane": 2.22, "along b": 2.26, "along a": 2.32}, "birefringence_at_long_wavelengths": 0.086, "birefringence_at_589_nm": 0.102, "abbe_number": 20, "onset_of_direct_absorption_at_1_per_μm_eV": 4.06, "onset_above_band_gap_eV": 0.3, "onset_of_direct_absorption_at_10_per_μm_eV": 4.47, "direct_absorption_at_589_nm_per_μm": 0, "efficiency_of_an_ideal_solar_cell_0.5_μm_thick_by_direct_absorption_percent": 0.1}, "ground_state": {"method": "r²SCAN", "program": "dft", "energy_above_hull_meV_per_atom": 0, "magnetic_order": "none"}, "notes_on_the_results": {"notes": ["Every transition is moved up by 0.65 eV, which makes the least direct gap 3.83 eV, as in HSE06. The band gap in HSE06 is 3.76 eV, and without phonons nothing is absorbed between the two.", "The transition across r²SCAN's least direct gap, at the zone-boundary point k = (0.5, 0, −0.5), is weak: its Kane energy 2|p|²/m is 0.02 eV, as a mean over polarisations. The first transition at that point whose mean Kane energy is 1 eV or more lies 0.95 eV higher.", "The polarisations' onsets lie close together: their spread, from where one reaches 1 per μm to where all do, is 0.06 eV.", "Up to 11 eV, the mean ε₂, smoothed by 0.1 eV, has a peak of 8.3 at 7.8 eV."]}, "run_times": {"this_property": ["HSE06 single point with band energies (14 atoms, 3×3×3 k-mesh, bands at 8 k-points): 19 s on 16 vCPUs (AMD EPYC).", "r²SCAN single point with independent-particle optics (14 atoms, 60 k-points, 118 bands, k·p interpolation between the k-points): 64 s on 4 vCPUs (Intel Xeon).", "r²SCAN single point with independent-particle optics (14 atoms, 60 k-points, 1 k-point for the optics, 38 empty bands): 37 s on 4 vCPUs (Intel Xeon).", "Together these used 12 vCPU-minutes."]}}